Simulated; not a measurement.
{"formula": "CuCoRhF6", "space_group": "Pc", "property": "relaxed structure and formation energy", "method": {"name": "r²SCAN+U (U = 2.3 eV on Co)", "program": "dft", "known_error": "On oxides and halides with a U in our tests, it missed measured formation enthalpies by 0.03 eV per atom and volumes by 1% on average. Its competing phases and elements may have used one too. Put on one zero, their energies agreed within 0.13 meV per atom in nine of ten, but about one magnetic run in fifty ended in another state."}, "notes": ["A learned potential took the relaxation's first steps, and DFT finished it. No distortion of lower symmetry was looked for, except any that an order of spins or orbitals brings, so the crystal may be unstable against one.", "The hull is built from a list of measured and predicted phases of these elements, in the same method. Most of those were relaxed by a learned potential and then loosely by DFT, which in a few left the potential's cell as it was.", "The energies of the metals with a U, and of O₂, F₂ and Cl₂, each have a shift that is fitted to measured formation enthalpies.", "In our tests on fluorides of Cr and Co, the method favoured the metal's higher valence by about 0.2 eV per metal atom, which bears on the energy above the hull.", "A label such as Cu1 counts that element's sites, in the structure's order.", "The formation energy is relative to fcc Cu, Co's fitted energy, fcc Rh and F₂'s fitted energy.", "Our list of phases has no other structure of this formula, so none was compared.", "The calculation leaves out spin–orbit coupling, which is strong on Rh, and can change or remove the moments, and with them the order and any gap.", "r²SCAN+U can choose the wrong magnetic order, or give one to a crystal that really has none."], "caution": "Some of these results are doubtful; see the notes after them.", "structure": {"cell": {"a": 4.699, "b": 9.38, "c": 10.721, "beta": 113.47}, "sites": [["Cu", "2a", 0, 0.1264, 0], ["Cu", "2a", 0.0155, 0.3652, 0.5064], ["Co", "2a", 0.3258, 0.126, 0.3307], ["Co", "2a", 0.3427, 0.3747, 0.8404], ["Rh", "2a", 0.6671, 0.1214, 0.6666], ["Rh", "2a", 0.6777, 0.3812, 0.1707], ["F", "2a", 0.0231, 0.2837, 0.3288], ["F", "2a", 0.0513, 0.2321, 0.8527], ["F", "2a", 0.2682, 0.0259, 0.486], ["F", "2a", 0.3331, 0.4803, 0.0132], ["F", "2a", 0.3727, 0.2732, 0.6789], ["F", "2a", 0.3783, 0.2322, 0.1743], ["F", "2a", 0.6239, 0.0226, 0.8281], ["F", "2a", 0.6386, 0.478, 0.3302], ["F", "2a", 0.6833, 0.2212, 0.4976], ["F", "2a", 0.7125, 0.2827, 0.0095], ["F", "2a", 0.971, 0.0352, 0.1626], ["F", "2a", 0.9832, 0.469, 0.6724]], "relaxed_in": "r²SCAN+U (U = 2.3 eV on Co)", "before_relaxation": {"source": "a calculated one from the Alexandria database", "space_group": "P4_2nm", "cell": {"a": 4.809, "c": 9.751}, "sites": [["Cu", "2a", 0, 0, 0], ["Co", "2a", 0, 0, 0.3305], ["Rh", "2a", 0, 0, 0.6651], ["F", "4c", 0.191, 0.191, 0.5012], ["F", "4c", 0.1973, 0.1973, 0.1669], ["F", "4c", 0.1987, 0.1987, 0.8271]]}}, "values": {"formation_energy_eV_per_atom": -1.853, "energy_above_hull_meV_per_atom": 92, "band_gap_eV": 0.0, "states_at_fermi_level_per_eV_per_atom": 0.39, "unenhanced_sommerfeld_coefficient_mJ_per_K2_per_mol_of_atoms": 0.93, "density_g_per_cm3": 5.2, "volume_Å3_per_atom": 12.04, "magnetic_order": "ferrimagnetic", "kind_of_order_is_decided_in_this_method": false, "net_moment_μB_per_formula_unit": 0.0, "dimensions_of_bonding": 3, "is_polar": true, "nearest_neighbours_Å": {"Cu–F": 1.95, "Co–F": 1.96, "Rh–F": 1.99}, "neighbours": {"Cu1": "6 F at 1.95 to 2.23 Å [CuF₆ octahedron, uneven bonds, angles 77 to 103°]", "Cu2": "6 F at 2.04 to 2.27 Å [CuF₆ octahedron, uneven bonds, angles 73 to 111°]", "Co1 and Co2": "6 F at 1.96 to 2.13 Å [CoF₆ octahedron, angles 75 to 105°]", "Rh1": "6 F at 2.03 to 2.33 Å [RhF₆ octahedron, uneven bonds, angles 75 to 105°]", "Rh2": "6 F at 1.99 to 2.04 Å [RhF₆ octahedron, angles 79 to 101°]", "F1, F3, F4, F9 and F11": "1 Rh at 2.04 to 2.27 Å, 1 Co at 2.02 to 2.12 Å and 1 Cu at 1.95 to 2.07 Å", "F2": "1 Co at 1.96 Å, 1 Cu at 1.96 Å (Co–F–Cu 136°) and 1 Rh at 2.33 Å", "F5, F6, F7, F8 and F12": "1 Rh at 1.99 to 2.04 Å, 1 Co at 1.98 to 2.11 Å and 1 Cu at 2.09 to 2.27 Å", "F10": "1 Rh at 2.02 Å, 1 Cu at 2.02 Å and 1 Co at 2.13 Å"}, "shortest_distances_of_other_pairs_Å": {"Co–Rh": 3.25, "Cu–Co": 3.25, "Cu–Rh": 3.28}, "lowest_mixture_of_other_formulas": [{"formula": "CoF2", "space_group": "P4_2/mnm", "share_of_atoms": 0.333, "formation_energy_eV_per_atom": -2.363, "structure_is_from": "the Materials Project"}, {"formula": "CuF2", "space_group": "P2_1/c", "share_of_atoms": 0.333, "formation_energy_eV_per_atom": -1.847, "structure_is_from": "the Materials Project"}, {"formula": "RhF3", "space_group": "R-3c", "share_of_atoms": 0.296, "formation_energy_eV_per_atom": -1.827, "structure_is_from": "the Materials Project"}, {"formula": "Rh", "share_of_atoms": 0.037}], "energy_above_that_mixture_meV_per_atom": 92}, "notes_on_the_results": {"notes": ["The states at the Fermi level are averaged over about 0.1 eV. Its bands overlap so little that this average may be what gives it most of them, so they and the Sommerfeld coefficient are only rough.", "The crystal's relaxation began in space group P4_2nm with 18 atoms in the primitive cell, and didn't keep that symmetry.", "Through its 6 F, each Cu shares edges with 1 Co and 1 Rh, and corners with 4 Co and 4 Rh. Through its 6 F, each Co shares edges with 1 Cu and 1 Rh, and corners with 4 Cu and 4 Rh. Through its 6 F, each Rh shares edges with 1 Cu and 1 Co, and corners with 4 Cu and 4 Co.", "The magnetic order is undecided, since the lowest states are too close to rank with confidence.", "Against the structure on which the magnetic orders were first compared, the lowest one's relaxation strains the crystal by up to 2.6% and shifts atoms by up to 0.22 Å.", "Occupations of the d shells' natural orbitals, out of 1 for each spin, with U = 2.3 eV on Co: Co2, majority 1.00 × 3, 0.99 × 2 and minority 1.00, 0.99, 0.10, 0.07, 0.04; Co1, majority 1.00 × 3, 0.99 × 2 and minority 0.99 × 2, 0.10, 0.08, 0.03.", "The electrons with a U may settle in several states, and this is the lowest that a search found in this cell.", "Any gap is under 0.05 eV, as the valence and conduction bands touch or nearly do.", "The crystal comes out as a metal with its U, which suits insulators: a U favours moments, and an order of charges or orbitals that would open a gap can be missed."]}, "run_times": {"relaxation_and_ground_state": ["The learned potential PET-OMat, first guess at the structure, which DFT may not use (18 atoms): 14 s on 4 vCPUs (AMD EPYC).", "r²SCAN+U single point, 15 runs: from 22 s (18 atoms, 100 k-points, light settings) to 84 s (36 atoms, 12 k-points, spin-polarised, light settings) on 4 vCPUs (AMD EPYC), summing to 10 min.", "r²SCAN+U single point, 46 runs (spin-polarised): from 17 s (18 atoms, 96 k-points, light settings) to 5.4 min (36 atoms, 256 k-points) on 16 vCPUs, summing to 38 min.", "r²SCAN+U search for the lowest filling of the orbitals, 3 runs (spin-polarised, light settings): from 93 s (18 atoms, 18 k-points) to 2.4 min (36 atoms, 6 k-points) on 4 vCPUs (AMD EPYC), summing to 5.6 min.", "r²SCAN+U relaxation, 7 runs (spin-polarised): from 30 s (18 atoms, 100 k-points, 7 steps) to 14 min (36 atoms, 54 k-points, 17 steps) on 16 vCPUs (AMD EPYC), summing to 23 min.", "r²SCAN+U single point (36 atoms, 54 k-points, spin-polarised, light settings): 5.0 min on 16 vCPUs (AMD EPYC).", "r²SCAN+U single point with band energies, 2 runs (36 atoms, 256 k-points, spin-polarised): 3.9 min (bands at 66 k-points) and 5.9 min (bands at 175 k-points) on 16 vCPUs (AMD EPYC).", "Together these used 21 vCPU-hours."]}}